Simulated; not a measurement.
{"formula": "MnTi3Sn2(PO4)6", "space_group": "R3", "property": "Bader charges", "method": {"name": "r²SCAN+U (U = 1.7 eV on Mn and 1.4 eV on Ti), with Bader's analysis of the density", "program": "our DFT code", "known_error": "In our tests on over 100 crystals, our DFT code's and VASP's mean charges of an element differed by 0.01 e in the median, and by about 0.3 e at most, in perchlorates, where our DFT code's match a calculation with all the electrons."}, "notes": ["Sites are numbered by element in the order of the structure's list, and are given only where an element's atoms differ by 0.05 e or more.", "A Bader charge is not an oxidation state: in a salt it's usually smaller, and in an alloy it also counts how the atoms share the space.", "Our own script averages the atoms' charges, and gives any maximum of the density on a bond between two like atoms of a non-metal or metalloid to those atoms.", "The values leave out spin–orbit coupling.", "The remaining notes are on the crystal's structure and ground state.", "In our tests on oxides, the gap in r²SCAN with a U missed measured ones by 0.5 eV on average, and was about as often too wide as too narrow.", "r²SCAN+U can choose the wrong magnetic order, or give one to a crystal that really has none."], "caution": "The crystal's structure or ground state is in some doubt; see the notes after the results.", "values": {"mean_charges_e": {"Mn": 1.62, "Ti": 2.5, "Sn": 1.54, "P": 3.9, "O": -1.48}, "charges_of_unlike_sites_e": {"Ti1": 2.46, "Ti2": 2.52, "Ti3": 2.52, "O1": -1.49, "O2": -1.51, "O3": -1.45, "O4": -1.54, "O5": -1.47, "O6": -1.5, "O7": -1.4, "O8": -1.52}, "mean_basin_volumes_Å3": {"Mn": 10.2, "Ti": 6.8, "Sn": 24.2, "P": 2.8, "O": 15.7}}, "structure": {"cell": {"a": 8.36, "c": 23.463}, "sites": [["Mn", "3a", 0, 0, 0.0083], ["Ti", "3a", 0, 0, 0.1926], ["Ti", "3a", 0, 0, 0.4962], ["Ti", "3a", 0, 0, 0.7016], ["Sn", "3a", 0, 0, 0.3315], ["Sn", "3a", 0, 0, 0.8734], ["P", "9b", 0.0041, 0.2966, 0.0981], ["P", "9b", 0.0544, 0.6747, 0.2652], ["O", "9b", -0.0208, 0.8021, 0.5439], ["O", "9b", -0.0097, 0.8204, 0.2594], ["O", "9b", 0.0624, 0.2111, 0.7479], ["O", "9b", 0.0936, 0.2479, 0.0509], ["O", "9b", 0.1283, 0.4972, 0.1167], ["O", "9b", 0.1747, 0.7232, 0.3182], ["O", "9b", 0.1613, 0.462, 0.8191], ["O", "9b", 0.1853, 0.7327, 0.6037]], "relaxed_in": "r²SCAN+U (U = 1.7 eV on Mn and 1.4 eV on Ti)", "starting_structure": "a calculated one from the Materials Project"}, "ground_state": {"method": "r²SCAN+U", "program": "our DFT code", "energy_above_hull_meV_per_atom": 5, "magnetic_order": "ferromagnetic", "kind_of_order_is_decided_in_this_method": false}, "notes_on_the_results": {"notes": ["The remaining notes are on the crystal's structure and ground state.", "The magnetic order is undecided, since the lowest states are too close to rank with confidence. The spins lie 8.4 Å or more apart and hardly couple, so they would be paramagnetic at all but the lowest temperatures."]}, "run_times": {"this_property": ["Our DFT code, r²SCAN+U single point with Bader charges (36 atoms, 128 k-points, spin-polarised): 82 s on 16 vCPUs (AMD EPYC)."]}}